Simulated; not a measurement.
{"formula": "CaCuO2", "space_group": "P4/mmm", "property": "Bader charges", "method": {"name": "r²SCAN, with Bader's analysis of the density", "program": "our DFT code", "known_error": "In our tests on over 100 crystals, our DFT code's and VASP's mean charges of an element differed by 0.01 e in the median, and by about 0.3 e at most, in perchlorates, where our DFT code's match a calculation with all the electrons."}, "notes": ["A Bader charge is not an oxidation state: in a salt it's usually smaller, and in an alloy it also counts how the atoms share the space.", "Our own script averages the atoms' charges, and gives any maximum of the density on a bond between two like atoms of a non-metal or metalloid to those atoms.", "The remaining notes are on the crystal's structure and ground state.", "A non-collinear magnetic order, of which none was calculated, may be lower.", "r²SCAN can choose the wrong magnetic order, or give one to a crystal that really has none."], "caution": "The crystal's structure or ground state is in some doubt; see the notes after the results.", "values": {"mean_charges_e": {"Ca": 1.58, "Cu": 1.01, "O": -1.29}, "mean_basin_volumes_Å3": {"Ca": 11.1, "Cu": 11.0, "O": 12.2}}, "structure": {"cell": {"a": 3.833, "c": 3.165}, "sites": [["Ca", "1a", 0, 0, 0], ["Cu", "1d", 0.5, 0.5, 0.5], ["O", "2e", 0, 0.5, 0.5]], "relaxed_in": "r²SCAN", "starting_structure": "a calculated one from the Materials Project"}, "ground_state": {"method": "r²SCAN", "program": "our DFT code", "energy_above_hull_meV_per_atom": 8, "magnetic_order": "antiferromagnetic"}, "notes_on_the_results": {"notes": ["The remaining notes are on the crystal's structure and ground state.", "Learned potentials relaxed some other structures of this formula and put them higher, and DFT didn't calculate them, so one may still be lower.", "Without a U, the gap in r²SCAN of a compound with moments on an open d shell can be several times too narrow."]}, "run_times": {"this_property": ["Our DFT code, r²SCAN single point with Bader charges (8 atoms, 8×8×8 k-mesh, spin-polarised): 20 s on 4 vCPUs (AMD EPYC)."]}}